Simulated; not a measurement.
{"formula": "Ba3YNb2O9", "space_group": "P-3m1", "property": "plasma frequency and Fermi velocity", "method": {"name": "r²SCAN", "program": "The DFT code and BoltzTraP2 26.3.1", "known_error": "In our tests on 28 metals, its plasma frequencies missed the measured ones by 13% in the median and were mostly too high, most of all in the magnets Fe and FeSn, at 1.7 and 2.6 times the measured."}, "notes": ["BoltzTraP2 interpolated the bands from 362 irreducible k-points. The sums over the Fermi surface are at 300 K, without spin–orbit coupling. The plasma frequency is Drude's, unscreened. All electrons are taken to have one mean free path λ, which isn't calculated. Correlations that make electrons heavier are left out.", "These are the figures of the magnetic order that is given, and can change much with that order.", "The remaining notes are on the crystal's structure and ground state.", "Without a U, r²SCAN can turn an insulating oxide or halide with moments into a metal.", "r²SCAN can give a metal moments that are too large, or that the real one lacks, and can choose the wrong order."], "caution": "The crystal's structure or ground state is in some doubt; see the notes after the results.", "values": {"plasma_frequency_eV": 1.96, "rms_fermi_velocity_1e5_m_per_s": 3.71, "resistivity_times_mean_free_path_1e-16_ohm_m2": 48.2, "lowest_plasma_frequency_eV": 0.71, "highest_plasma_frequency_eV": 2.35, "resistivity_times_mean_free_path_along_best_axis_1e-16_ohm_m2": 33.7, "resistivity_times_mean_free_path_along_worst_axis_1e-16_ohm_m2": 335}, "structure": {"cell": {"a": 5.917, "c": 7.263}, "sites": [["Ba", "1a", 0, 0, 0], ["Ba", "2d", "1/3", "2/3", 0.3304], ["Y", "1b", 0, 0, 0.5], ["Nb", "2d", "1/3", "2/3", 0.8366], ["O", "3e", 0.5, 0, 0], ["O", "6i", 0.1752, 0.8248, 0.6813]], "relaxed_in": "r²SCAN", "starting_structure": "a calculated one from the Alexandria database"}, "ground_state": {"method": "r²SCAN", "program": "dft", "energy_above_hull_meV_per_atom": 13, "magnetic_order": "antiferromagnetic", "kind_of_order_is_decided_in_this_method": false}, "notes_on_the_results": {"notes": ["The plasma frequency is 2.35 eV in the ab plane and 0.71 along c, with a root mean square of 1.96. On their own k-mesh, these sums have 0.16 states per eV and atom at the Fermi level.", "The resistivity times λ is 33.7 × 10⁻¹⁶ Ω m² in the ab plane and 335 along c, with a harmonic mean of 48.2.", "The remaining notes are on the crystal's structure and ground state.", "The magnetic order is undecided, since the lowest states are too close to rank with confidence.", "The ground state's Fermi level lies about 0.4 eV above a gap of about 3.1 eV, with 2 electrons between them for every 30 atoms."]}, "run_times": {"this_property": ["r²SCAN single point with band energies, 7 runs (30 atoms, 243 k-points, spin-polarised): from 49 s (bands at 31 k-points) to 3.0 min (bands at 320 k-points) on 16 vCPUs (AMD EPYC), summing to 13 min.", "BoltzTraP2, band interpolation and Boltzmann transport, 4 runs (30 atoms, 12 bands): from 4 s (31 irreducible k-points) to 5 s (362 irreducible k-points) on 4 vCPUs (AMD EPYC), summing to 17 s.", "Together these used 3.6 vCPU-hours."]}}